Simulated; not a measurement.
{"material": "amorphous Si₀.₇Y₀.₃O₁.₃₅N₀.₃₄ on GaN", "family": "amorphous insulators on GaN and silicon carbide", "design": {"channel": "GaN", "host": "Si", "guest": "Y", "share": 0.3, "nitrogen": 0.2}, "what": "one periodic stack of amorphous Si₀.₇Y₀.₃O₁.₃₅N₀.₃₄ and GaN(0001), with two interfaces", "formula": "Ga120Y13H18N137O65Si31", "method": "Quenched from the melt with the learned potential PET-MAD, and partly relaxed in r²SCAN with the channel's inner planes held. The barriers use this stack's line-up, HSE06 edges for the channel, and dielectric-dependent PBE0 edges for the vibrating glass. The channel is two mirrored halves, whose backs are capped with hydrogen and face each other across a gap.", "check_against_measurements": {"summary": "Barriers for holes were compared with 18 photoemission values from three groups, mostly of simple oxides on GaN. A change of insulator within one group's values was 0.63 eV off, against 1.03 eV for predicting no change, but among the metal oxides alone it was hardly better than predicting no change. Barriers for electrons failed the same check (1.6 eV off, no better than no change), and oxynitrides, the interface's own dipole and the other properties are unchecked.", "properties": {"barrier for holes": {"bar": "missed, with an error in a change of 0.63 eV, where 0.5 was allowed and predicting no change gives 1.03", "least_change_taken_as_resolved": "0.65 eV"}}, "failed": {"barrier for electrons": "an error in a change of 1.63 eV, against a bar of 0.50 and 1.60 for predicting no change"}}, "known_limit": "Against 12 measured cases on GaN and SiC, ten of this method's conduction edges were within about 0.8 eV, as often high as low. MgO's was about 3 eV too low, and that of an oxide of Al and Ti 1.5 eV too high. So a change in the barrier for electrons between insulators was no better than predicting none.", "caveats": ["By our own rule, a cell is partly crystallised if its cations' strongest Bragg peak is over half a perfect crystal's. Glassy ones have 0.15 to 0.4 of it, and some lie between.", "The hybrid's gaps of these glasses can miss those of real films by about 2 eV either way. Silica's is 9.9 eV against a measured 8.9 (Afanas'ev and Stesmans, 2000), and MgO's barriers on GaN are 2.3 eV for holes and 0.1 for electrons, against a measured 1.2 and 2.8 (Supardan and colleagues, 2019)."], "against_photoemission": "This very pair wasn't compared. In the check's SiO₂ on GaN, the barrier for holes is within 0.1 eV of the median of 2 series of measurements (whose values span 1.2 eV). Nitrogen moves the valence edge, and this design may miss by another amount.", "quench_ps": 13.8, "partly_crystallised": false, "strongest_bragg_peak_of_the_cations": 0.231, "barriers_ev": {"electrons": 2.604, "holes": 0.475}, "r2scan_gap_at_one_k_point_ev": 1.729, "largest_force_left_ev_angstrom": 0.055, "structure_from_learned_potential": {"lattice_angstrom": [[9.567, 5.524, 0.0], [-9.567, 5.524, 0.0], [0.0, 0.0, 46.918]], "sites_fractional": [["Ga", 0.9996, 0.5003, 0.6], ["Ga", 0.1706, 0.8391, 0.5969], ["Ga", 0.9986, 0.0038, 0.5978], ["Ga", 0.167, 0.332, 0.5945], ["Ga", 0.3275, 0.6587, 0.6016], ["Ga", 0.3455, 0.1717, 0.5982], ["Ga", 0.502, 0.5011, 0.599], ["Ga", 0.6611, 0.8247, 0.5997], ["Ga", 0.5087, 0.9992, 0.5968], ["Ga", 0.6724, 0.3379, 0.596], ["Ga", 0.8421, 0.6701, 0.5994], ["Ga", 0.8305, 0.1706, 0.5946], ["N", 0.1663, 0.6687, 0.5857], ["N", 0.3408, 0.0025, 0.5848], ["N", 0.1723, 0.1673, 0.5854], ["N", 0.3343, 0.4986, 0.5843], ["N", 0.4947, 0.8246, 0.5852], ["N", 0.5035, 0.3378, 0.583], ["N", 0.6731, 0.6658, 0.5851], ["N", 0.828, 0.998, 0.5852], ["N", 0.6638, 0.1684, 0.5819], ["N", 0.8409, 0.5057, 0.5843], ["N", 0.0032, 0.8392, 0.584], ["N", 0.0031, 0.3355, 0.5837], ["Ga", 0.167, 0.6666, 0.5436], ["Ga", 0.3347, 0.0005, 0.5428], ["Ga", 0.1678, 0.1663, 0.5426], ["Ga", 0.3349, 0.5012, 0.5427], ["Ga", 0.4989, 0.8312, 0.5433], ["Ga", 0.5004, 0.3345, 0.5424], ["Ga", 0.6679, 0.6663, 0.5434], ["Ga", 0.8318, 0.9985, 0.5429], ["Ga", 0.6653, 0.1669, 0.5413], ["Ga", 0.835, 0.5016, 0.5428], ["Ga", 0.9999, 0.8333, 0.5426], ["Ga", 0.0004, 0.3347, 0.542], ["N", 0.0, 0.5, 0.529], ["N", 0.1667, 0.8333, 0.529], ["N", 0.0, 0.0, 0.529], ["N", 0.1667, 0.3333, 0.529], ["N", 0.3333, 0.6667, 0.529], ["N", 0.3333, 0.1667, 0.529], ["N", 0.5, 0.5, 0.529], ["N", 0.6667, 0.8333, 0.529], ["N", 0.5, 0.0, 0.529], ["N", 0.6667, 0.3333, 0.529], ["N", 0.8333, 0.6667, 0.529], ["N", 0.8333, 0.1667, 0.529], ["Ga", 0.0, 0.5, 0.4873], ["Ga", 0.1667, 0.8333, 0.4873], ["Ga", 0.0, 0.0, 0.4873], ["Ga", 0.1667, 0.3333, 0.4873], ["Ga", 0.3333, 0.6667, 0.4873], ["Ga", 0.3333, 0.1667, 0.4873], ["Ga", 0.5, 0.5, 0.4873], ["Ga", 0.6667, 0.8333, 0.4873], ["Ga", 0.5, 0.0, 0.4873], ["Ga", 0.6667, 0.3333, 0.4873], ["Ga", 0.8333, 0.6667, 0.4873], ["Ga", 0.8333, 0.1667, 0.4873], ["N", 0.1667, 0.6667, 0.4737], ["N", 0.3333, 1.0, 0.4737], ["N", 0.1667, 0.1667, 0.4737], ["N", 0.3333, 0.5, 0.4737], ["N", 0.5, 0.8333, 0.4737], ["N", 0.5, 0.3333, 0.4737], ["N", 0.6667, 0.6667, 0.4737], ["N", 0.8333, 1.0, 0.4737], ["N", 0.6667, 0.1667, 0.4737], ["N", 0.8333, 0.5, 0.4737], ["N", 0.0, 0.8333, 0.4737], ["N", 1.0, 0.3333, 0.4737], ["Ga", 0.1667, 0.6667, 0.4319], ["Ga", 0.3333, 1.0, 0.4319], ["Ga", 0.1667, 0.1667, 0.4319], ["Ga", 0.3333, 0.5, 0.4319], ["Ga", 0.5, 0.8333, 0.4319], ["Ga", 0.5, 0.3333, 0.4319], ["Ga", 0.6667, 0.6667, 0.4319], ["Ga", 0.8333, 1.0, 0.4319], ["Ga", 0.6667, 0.1667, 0.4319], ["Ga", 0.8333, 0.5, 0.4319], ["Ga", 0.0, 0.8333, 0.4319], ["Ga", 1.0, 0.3333, 0.4319], ["N", 0.0, 0.5, 0.4183], ["N", 0.1667, 0.8333, 0.4183], ["N", 0.0, 0.0, 0.4183], ["N", 0.1667, 0.3333, 0.4183], ["N", 0.3333, 0.6667, 0.4183], ["N", 0.3333, 0.1667, 0.4183], ["N", 0.5, 0.5, 0.4183], ["N", 0.6667, 0.8333, 0.4183], ["N", 0.5, 0.0, 0.4183], ["N", 0.6667, 0.3333, 0.4183], ["N", 0.8333, 0.6667, 0.4183], ["N", 0.8333, 0.1667, 0.4183], ["Ga", 0.0, 0.5, 0.3766], ["Ga", 0.1667, 0.8333, 0.3766], ["Ga", 0.0, 0.0, 0.3766], ["Ga", 0.1667, 0.3333, 0.3766], ["Ga", 0.3333, 0.6667, 0.3766], ["Ga", 0.3333, 0.1667, 0.3766], ["Ga", 0.5, 0.5, 0.3766], ["Ga", 0.6667, 0.8333, 0.3766], ["Ga", 0.5, 0.0, 0.3766], ["Ga", 0.6667, 0.3333, 0.3766], ["Ga", 0.8333, 0.6667, 0.3766], ["Ga", 0.8333, 0.1667, 0.3766], ["N", 0.1667, 0.6667, 0.3629], ["N", 0.3333, 1.0, 0.3629], ["N", 0.1667, 0.1667, 0.3629], ["N", 0.3333, 0.5, 0.3629], ["N", 0.5, 0.8333, 0.3629], ["N", 0.5, 0.3333, 0.3629], ["N", 0.6667, 0.6667, 0.3629], ["N", 0.8333, 1.0, 0.3629], ["N", 0.6667, 0.1667, 0.3629], ["N", 0.8333, 0.5, 0.3629], ["N", 0.0, 0.8333, 0.3629], ["N", 1.0, 0.3333, 0.3629], ["H", 0.3333, 1.0, 0.3412], ["H", 0.1667, 0.1667, 0.3412], ["H", 0.3333, 0.5, 0.3412], ["H", 0.5, 0.8333, 0.3412], ["H", 0.6667, 0.6667, 0.3412], ["H", 0.6667, 0.1667, 0.3412], ["H", 0.8333, 0.5, 0.3412], ["H", 0.0, 0.8333, 0.3412], ["H", 1.0, 0.3333, 0.3412], ["Ga", 0.9912, 0.4976, 0.9961], ["Ga", 0.1664, 0.8309, 0.0039], ["Ga", 0.0059, 0.0067, 0.0041], ["Ga", 0.1635, 0.3336, 0.9966], ["Ga", 0.3325, 0.6711, 0.9982], ["Ga", 0.335, 0.1703, 0.0009], ["Ga", 0.5023, 0.4971, 0.9977], ["Ga", 0.6651, 0.8348, 0.0009], ["Ga", 0.4981, 0.9986, 0.0003], ["Ga", 0.6809, 0.3429, 0.0033], ["Ga", 0.834, 0.673, 0.0028], ["Ga", 0.8282, 0.1684, 0.9995], ["N", 0.1634, 0.6629, 0.0139], ["N", 0.3328, 0.0023, 0.0129], ["N", 0.1726, 0.1744, 0.0146], ["N", 0.3342, 0.5011, 0.0104], ["N", 0.4974, 0.8325, 0.0145], ["N", 0.5048, 0.3331, 0.0133], ["N", 0.6623, 0.6664, 0.0132], ["N", 0.8361, 0.005, 0.0133], ["N", 0.6636, 0.1655, 0.0147], ["N", 0.8407, 0.514, 0.0163], ["N", 0.0038, 0.8393, 0.0159], ["N", 0.9968, 0.3343, 0.0117], ["Ga", 0.1658, 0.6644, 0.0551], ["Ga", 0.334, 0.0008, 0.0556], ["Ga", 0.1681, 0.169, 0.0559], ["Ga", 0.3334, 0.5003, 0.0536], ["Ga", 0.4988, 0.8324, 0.0554], ["Ga", 0.5009, 0.3339, 0.0554], ["Ga", 0.6653, 0.666, 0.0552], ["Ga", 0.8332, 0.0011, 0.0555], ["Ga", 0.6664, 0.166, 0.0558], ["Ga", 0.8359, 0.5022, 0.0565], ["Ga", 0.0003, 0.8335, 0.0568], ["Ga", 1.0, 0.3342, 0.0541], ["N", 0.0, 0.5, 0.069], ["N", 0.1667, 0.8333, 0.069], ["N", 0.0, 0.0, 0.069], ["N", 0.1667, 0.3333, 0.069], ["N", 0.3333, 0.6667, 0.069], ["N", 0.3333, 0.1667, 0.069], ["N", 0.5, 0.5, 0.069], ["N", 0.6667, 0.8333, 0.069], ["N", 0.5, 0.0, 0.069], ["N", 0.6667, 0.3333, 0.069], ["N", 0.8333, 0.6667, 0.069], ["N", 0.8333, 0.1667, 0.069], ["Ga", 0.0, 0.5, 0.1107], ["Ga", 0.1667, 0.8333, 0.1107], ["Ga", 0.0, 0.0, 0.1107], ["Ga", 0.1667, 0.3333, 0.1107], ["Ga", 0.3333, 0.6667, 0.1107], ["Ga", 0.3333, 0.1667, 0.1107], ["Ga", 0.5, 0.5, 0.1107], ["Ga", 0.6667, 0.8333, 0.1107], ["Ga", 0.5, 0.0, 0.1107], ["Ga", 0.6667, 0.3333, 0.1107], ["Ga", 0.8333, 0.6667, 0.1107], ["Ga", 0.8333, 0.1667, 0.1107], ["N", 0.1667, 0.6667, 0.1244], ["N", 0.3333, 1.0, 0.1244], ["N", 0.1667, 0.1667, 0.1244], ["N", 0.3333, 0.5, 0.1244], ["N", 0.5, 0.8333, 0.1244], ["N", 0.5, 0.3333, 0.1244], ["N", 0.6667, 0.6667, 0.1244], ["N", 0.8333, 1.0, 0.1244], ["N", 0.6667, 0.1667, 0.1244], ["N", 0.8333, 0.5, 0.1244], ["N", 0.0, 0.8333, 0.1244], ["N", 1.0, 0.3333, 0.1244], ["Ga", 0.1667, 0.6667, 0.1661], ["Ga", 0.3333, 1.0, 0.1661], ["Ga", 0.1667, 0.1667, 0.1661], ["Ga", 0.3333, 0.5, 0.1661], ["Ga", 0.5, 0.8333, 0.1661], ["Ga", 0.5, 0.3333, 0.1661], ["Ga", 0.6667, 0.6667, 0.1661], ["Ga", 0.8333, 1.0, 0.1661], ["Ga", 0.6667, 0.1667, 0.1661], ["Ga", 0.8333, 0.5, 0.1661], ["Ga", 0.0, 0.8333, 0.1661], ["Ga", 1.0, 0.3333, 0.1661], ["N", 0.0, 0.5, 0.1797], ["N", 0.1667, 0.8333, 0.1797], ["N", 0.0, 0.0, 0.1797], ["N", 0.1667, 0.3333, 0.1797], ["N", 0.3333, 0.6667, 0.1797], ["N", 0.3333, 0.1667, 0.1797], ["N", 0.5, 0.5, 0.1797], ["N", 0.6667, 0.8333, 0.1797], ["N", 0.5, 0.0, 0.1797], ["N", 0.6667, 0.3333, 0.1797], ["N", 0.8333, 0.6667, 0.1797], ["N", 0.8333, 0.1667, 0.1797], ["Ga", 0.0, 0.5, 0.2214], ["Ga", 0.1667, 0.8333, 0.2214], ["Ga", 0.0, 0.0, 0.2214], ["Ga", 0.1667, 0.3333, 0.2214], ["Ga", 0.3333, 0.6667, 0.2214], ["Ga", 0.3333, 0.1667, 0.2214], ["Ga", 0.5, 0.5, 0.2214], ["Ga", 0.6667, 0.8333, 0.2214], ["Ga", 0.5, 0.0, 0.2214], ["Ga", 0.6667, 0.3333, 0.2214], ["Ga", 0.8333, 0.6667, 0.2214], ["Ga", 0.8333, 0.1667, 0.2214], ["N", 0.1667, 0.6667, 0.2351], ["N", 0.3333, 1.0, 0.2351], ["N", 0.1667, 0.1667, 0.2351], ["N", 0.3333, 0.5, 0.2351], ["N", 0.5, 0.8333, 0.2351], ["N", 0.5, 0.3333, 0.2351], ["N", 0.6667, 0.6667, 0.2351], ["N", 0.8333, 1.0, 0.2351], ["N", 0.6667, 0.1667, 0.2351], ["N", 0.8333, 0.5, 0.2351], ["N", 0.0, 0.8333, 0.2351], ["N", 1.0, 0.3333, 0.2351], ["H", 0.3333, 1.0, 0.2568], ["H", 0.1667, 0.1667, 0.2568], ["H", 0.3333, 0.5, 0.2568], ["H", 0.5, 0.8333, 0.2568], ["H", 0.6667, 0.6667, 0.2568], ["H", 0.6667, 0.1667, 0.2568], ["H", 0.8333, 0.5, 0.2568], ["H", 0.0, 0.8333, 0.2568], ["H", 1.0, 0.3333, 0.2568], ["O", 0.6719, 0.9915, 0.8103], ["Y", 0.3463, 0.3683, 0.6936], ["O", 0.5413, 0.1035, 0.8894], ["O", 0.0867, 0.0664, 0.8355], ["Si", 0.0254, 0.8691, 0.6484], ["Si", 0.2866, 0.671, 0.7946], ["Y", 0.7702, 0.6996, 0.8737], ["O", 0.9277, 0.6542, 0.8789], ["Si", 0.5211, 0.9164, 0.8282], ["O", 0.6135, 0.1461, 0.6774], ["N", 0.0254, 0.1042, 0.6951], ["Si", 0.2396, 0.2023, 0.8288], ["O", 0.9943, 0.8431, 0.9193], ["Y", 0.5459, 0.2686, 0.8666], ["O", 0.6802, 0.3752, 0.634], ["O", 0.583, 0.9116, 0.861], ["Y", 0.859, 0.6186, 0.6915], ["Si", 0.6438, 0.2876, 0.6956], ["Si", 0.8265, 0.7588, 0.8031], ["Y", 0.8694, 0.0367, 0.8431], ["O", 0.561, 0.5203, 0.8745], ["N", 0.1331, 0.1294, 0.911], ["O", 0.8048, 0.3817, 0.9721], ["N", 0.8605, 0.3324, 0.9164], ["N", 0.3422, 0.3894, 0.7391], ["O", 0.157, 0.5122, 0.8101], ["O", 0.0801, 0.2788, 0.6451], ["O", 0.14, 0.8093, 0.9613], ["Y", 0.3669, 0.9959, 0.6659], ["Si", 0.4645, 0.1489, 0.8057], ["O", 0.8114, 0.3362, 0.7617], ["O", 0.7954, 0.8133, 0.8325], ["O", 0.177, 0.8921, 0.6362], ["O", 0.5627, 0.154, 0.7784], ["N", 0.8061, 0.0597, 0.6722], ["N", 0.3419, 0.2869, 0.8561], ["O", 0.5851, 0.219, 0.7268], ["Si", 0.3975, 0.4063, 0.8826], ["N", 0.1355, 0.2873, 0.9579], ["O", 0.672, 0.8689, 0.963], ["N", 0.3028, 0.1322, 0.8022], ["O", 0.8106, 0.3954, 0.6978], ["O", 0.1407, 0.9119, 0.8772], ["O", 0.0552, 0.3118, 0.7662], ["Si", 0.7378, 0.7648, 0.7427], ["O", 0.5722, 0.6549, 0.7433], ["Y", 0.7983, 0.1428, 0.776], ["Si", 0.1163, 0.0181, 0.7041], ["Si", 0.1146, 0.4483, 0.652], ["N", 0.2707, 0.5847, 0.6385], ["O", 0.0608, 0.0004, 0.9645], ["N", 0.1688, 0.6866, 0.9096], ["O", 0.78, 0.8206, 0.7762], ["O", 0.5256, 0.4575, 0.9601], ["Y", 0.2396, 0.5837, 0.858], ["O", 0.45, 0.6201, 0.6815], ["O", 0.6162, 0.7731, 0.6372], ["O", 0.3362, 0.6104, 0.7677], ["Y", 0.0971, 0.4067, 0.9218], ["Si", 0.0068, 0.8366, 0.9527], ["O", 0.9397, 0.2325, 0.8145], ["O", 0.4066, 0.1983, 0.6365], ["O", 0.7708, 0.9007, 0.7236], ["O", 0.9925, 0.4708, 0.6388], ["Si", 0.0945, 0.7386, 0.8839], ["O", 0.2026, 0.302, 0.8075], ["O", 0.1639, 0.7258, 0.8537], ["Si", 0.0862, 0.3473, 0.7999], ["Y", 0.2081, 0.1962, 0.763], ["Si", 0.4292, 0.5356, 0.7588], ["Si", 0.1605, 0.1604, 0.9452], ["O", 0.7043, 0.6678, 0.6792], ["N", 0.1674, 0.4831, 0.6872], ["O", 0.5618, 0.3215, 0.8164], ["O", 0.7652, 0.3642, 0.8629], ["O", 0.5018, 0.9846, 0.9615], ["N", 0.5471, 0.3551, 0.6839], ["Y", 0.0573, 0.7773, 0.7542], ["Si", 0.6499, 0.2889, 0.7568], ["O", 0.9886, 0.802, 0.799], ["O", 0.337, 0.7945, 0.6803], ["O", 0.8634, 0.7178, 0.9649], ["N", 0.9996, 0.0023, 0.6384], ["O", 0.3234, 0.7091, 0.9599], ["Y", 0.1855, 0.9, 0.8263], ["Si", 0.6331, 0.9767, 0.949], ["O", 0.7617, 0.1432, 0.9583], ["O", 0.2697, 0.11, 0.6894], ["O", 0.327, 0.1903, 0.9579], ["O", 0.6418, 0.9614, 0.9151], ["Si", 0.3135, 0.6414, 0.6737], ["N", 0.3988, 0.7451, 0.8218], ["Si", 0.6328, 0.0321, 0.8857], ["O", 0.3038, 0.4759, 0.8916], ["Si", 0.0521, 0.9746, 0.8957], ["O", 0.0381, 0.8647, 0.6838], ["O", 0.7372, 0.5886, 0.8071], ["O", 0.8032, 0.1999, 0.6313], ["Si", 0.8632, 0.3243, 0.8805], ["O", 0.0314, 0.3996, 0.8734], ["O", 0.0243, 0.62, 0.724], ["Si", 0.9785, 0.1153, 0.6597], ["Si", 0.5379, 0.3555, 0.6478], ["O", 0.4383, 0.3258, 0.909], ["O", 0.6186, 0.4117, 0.7643], ["O", 0.9021, 0.9322, 0.8809], ["Si", 0.4786, 0.3175, 0.9421], ["O", 0.2103, 0.7591, 0.7854], ["N", 0.1203, 0.994, 0.7391], ["O", 0.5417, 0.9949, 0.6366], ["O", 0.0657, 0.5366, 0.9581], ["Si", 0.6926, 0.0963, 0.6538], ["Si", 0.8531, 0.0497, 0.707], ["Si", 0.754, 0.2859, 0.9438], ["O", 0.9071, 0.7123, 0.6384], ["Si", 0.1826, 0.6918, 0.9453], ["O", 0.7953, 0.1468, 0.874], ["Si", 0.5952, 0.457, 0.7958], ["Si", 0.58, 0.6452, 0.6587], ["N", 0.448, 0.0261, 0.8288], ["Y", 0.9948, 0.4157, 0.7241], ["O", 0.4767, 0.499, 0.7904], ["O", 0.8492, 0.1602, 0.7288], ["O", 0.5939, 0.2657, 0.9412], ["O", 0.8362, 0.7014, 0.7344], ["N", 0.5031, 0.4864, 0.6395]]}, "structure_after_r2scan": {"lattice_angstrom": [[9.567, 5.524, 0.0], [-9.567, 5.524, 0.0], [0.0, 0.0, 46.918]], "sites_fractional": [["Ga", 0.9977, 0.4979, 0.5999], ["Ga", 0.1683, 0.8369, 0.597], ["Ga", 0.9966, 0.0011, 0.598], ["Ga", 0.1663, 0.3306, 0.5947], ["Ga", 0.3249, 0.6553, 0.6016], ["Ga", 0.3435, 0.1693, 0.5982], ["Ga", 0.5005, 0.4985, 0.5989], ["Ga", 0.6586, 0.8218, 0.5998], ["Ga", 0.5066, 0.9969, 0.597], ["Ga", 0.6702, 0.3351, 0.5962], ["Ga", 0.8402, 0.6679, 0.5995], ["Ga", 0.8289, 0.1685, 0.5951], ["N", 0.1644, 0.6667, 0.5857], ["N", 0.3389, 0.0002, 0.5848], ["N", 0.1704, 0.1652, 0.5854], ["N", 0.3334, 0.4969, 0.5841], ["N", 0.4931, 0.8228, 0.5852], ["N", 0.5019, 0.3354, 0.583], ["N", 0.6716, 0.6639, 0.5851], ["N", 0.8262, 0.996, 0.5853], ["N", 0.6623, 0.1663, 0.5819], ["N", 0.8386, 0.5031, 0.5843], ["N", 0.0015, 0.8371, 0.5839], ["N", 0.0015, 0.3332, 0.5838], ["Ga", 0.1667, 0.6664, 0.5437], ["Ga", 0.3346, 0.0003, 0.5429], ["Ga", 0.1676, 0.1661, 0.5427], ["Ga", 0.3346, 0.5009, 0.5427], ["Ga", 0.4986, 0.831, 0.5435], ["Ga", 0.5003, 0.3343, 0.5424], ["Ga", 0.6678, 0.6662, 0.5434], ["Ga", 0.8314, 0.9983, 0.5431], ["Ga", 0.6652, 0.1667, 0.5415], ["Ga", 0.8347, 0.5013, 0.5429], ["Ga", 0.9997, 0.8331, 0.5427], ["Ga", 0.0002, 0.3343, 0.5422], ["N", 0.0, 0.5, 0.529], ["N", 0.1667, 0.8333, 0.529], ["N", 0.0, 0.0, 0.529], ["N", 0.1667, 0.3333, 0.529], ["N", 0.3333, 0.6667, 0.529], ["N", 0.3333, 0.1667, 0.529], ["N", 0.5, 0.5, 0.529], ["N", 0.6667, 0.8333, 0.529], ["N", 0.5, 0.0, 0.529], ["N", 0.6667, 0.3333, 0.529], ["N", 0.8333, 0.6667, 0.529], ["N", 0.8333, 0.1667, 0.529], ["Ga", 0.0, 0.5, 0.4873], ["Ga", 0.1667, 0.8333, 0.4873], ["Ga", 0.0, 0.0, 0.4873], ["Ga", 0.1667, 0.3333, 0.4873], ["Ga", 0.3333, 0.6667, 0.4873], ["Ga", 0.3333, 0.1667, 0.4873], ["Ga", 0.5, 0.5, 0.4873], ["Ga", 0.6667, 0.8333, 0.4873], ["Ga", 0.5, 0.0, 0.4873], ["Ga", 0.6667, 0.3333, 0.4873], ["Ga", 0.8333, 0.6667, 0.4873], ["Ga", 0.8333, 0.1667, 0.4873], ["N", 0.1667, 0.6667, 0.4737], ["N", 0.3333, 1.0, 0.4737], ["N", 0.1667, 0.1667, 0.4737], ["N", 0.3333, 0.5, 0.4737], ["N", 0.5, 0.8333, 0.4737], ["N", 0.5, 0.3333, 0.4737], ["N", 0.6667, 0.6667, 0.4737], ["N", 0.8333, 1.0, 0.4737], ["N", 0.6667, 0.1667, 0.4737], ["N", 0.8333, 0.5, 0.4737], ["N", 0.0, 0.8333, 0.4737], ["N", 1.0, 0.3333, 0.4737], ["Ga", 0.1667, 0.6667, 0.4319], ["Ga", 0.3333, 1.0, 0.4319], ["Ga", 0.1667, 0.1667, 0.4319], ["Ga", 0.3333, 0.5, 0.4319], ["Ga", 0.5, 0.8333, 0.4319], ["Ga", 0.5, 0.3333, 0.4319], ["Ga", 0.6667, 0.6667, 0.4319], ["Ga", 0.8333, 1.0, 0.4319], ["Ga", 0.6667, 0.1667, 0.4319], ["Ga", 0.8333, 0.5, 0.4319], ["Ga", 0.0, 0.8333, 0.4319], ["Ga", 1.0, 0.3333, 0.4319], ["N", 0.0, 0.5, 0.4183], ["N", 0.1667, 0.8333, 0.4183], ["N", 0.0, 0.0, 0.4183], ["N", 0.1667, 0.3333, 0.4183], ["N", 0.3333, 0.6667, 0.4183], ["N", 0.3333, 0.1667, 0.4183], ["N", 0.5, 0.5, 0.4183], ["N", 0.6667, 0.8333, 0.4183], ["N", 0.5, 0.0, 0.4183], ["N", 0.6667, 0.3333, 0.4183], ["N", 0.8333, 0.6667, 0.4183], ["N", 0.8333, 0.1667, 0.4183], ["Ga", 0.0, 0.5, 0.3766], ["Ga", 0.1667, 0.8333, 0.3766], ["Ga", 0.0, 0.0, 0.3766], ["Ga", 0.1667, 0.3333, 0.3766], ["Ga", 0.3333, 0.6667, 0.3766], ["Ga", 0.3333, 0.1667, 0.3766], ["Ga", 0.5, 0.5, 0.3766], ["Ga", 0.6667, 0.8333, 0.3766], ["Ga", 0.5, 0.0, 0.3766], ["Ga", 0.6667, 0.3333, 0.3766], ["Ga", 0.8333, 0.6667, 0.3766], ["Ga", 0.8333, 0.1667, 0.3766], ["N", 0.1667, 0.6667, 0.3629], ["N", 0.3333, 1.0, 0.3629], ["N", 0.1667, 0.1667, 0.3629], ["N", 0.3333, 0.5, 0.3629], ["N", 0.5, 0.8333, 0.3629], ["N", 0.5, 0.3333, 0.3629], ["N", 0.6667, 0.6667, 0.3629], ["N", 0.8333, 1.0, 0.3629], ["N", 0.6667, 0.1667, 0.3629], ["N", 0.8333, 0.5, 0.3629], ["N", 0.0, 0.8333, 0.3629], ["N", 1.0, 0.3333, 0.3629], ["H", 0.3333, 1.0, 0.3412], ["H", 0.1667, 0.1667, 0.3412], ["H", 0.3333, 0.5, 0.3412], ["H", 0.5, 0.8333, 0.3412], ["H", 0.6667, 0.6667, 0.3412], ["H", 0.6667, 0.1667, 0.3412], ["H", 0.8333, 0.5, 0.3412], ["H", 0.0, 0.8333, 0.3412], ["H", 1.0, 0.3333, 0.3412], ["Ga", 0.9904, 0.4952, 0.9958], ["Ga", 0.1655, 0.8291, 0.0033], ["Ga", 0.0055, 0.0054, 0.0039], ["Ga", 0.1623, 0.3317, 0.9963], ["Ga", 0.3313, 0.6699, 0.9976], ["Ga", 0.3343, 0.1691, 0.0004], ["Ga", 0.5014, 0.496, 0.9975], ["Ga", 0.6644, 0.8331, 0.0008], ["Ga", 0.4976, 0.997, 0.0001], ["Ga", 0.6801, 0.341, 0.0031], ["Ga", 0.8333, 0.6711, 0.0029], ["Ga", 0.8274, 0.1669, 0.9992], ["N", 0.163, 0.662, 0.0136], ["N", 0.3319, 0.0009, 0.0127], ["N", 0.1723, 0.1728, 0.0145], ["N", 0.3336, 0.5003, 0.0103], ["N", 0.4966, 0.8309, 0.0143], ["N", 0.5043, 0.3318, 0.0132], ["N", 0.6618, 0.6651, 0.0132], ["N", 0.8357, 0.0036, 0.0132], ["N", 0.6631, 0.164, 0.0146], ["N", 0.8402, 0.5121, 0.0162], ["N", 0.0036, 0.8381, 0.0158], ["N", 0.9961, 0.3327, 0.0118], ["Ga", 0.1658, 0.6643, 0.0549], ["Ga", 0.3338, 0.0007, 0.0553], ["Ga", 0.1682, 0.169, 0.0557], ["Ga", 0.3332, 0.5003, 0.0534], ["Ga", 0.4985, 0.8321, 0.0552], ["Ga", 0.5008, 0.3336, 0.0552], ["Ga", 0.6651, 0.6659, 0.0551], ["Ga", 0.8332, 0.0011, 0.0554], ["Ga", 0.6663, 0.1658, 0.0557], ["Ga", 0.836, 0.5021, 0.0564], ["Ga", 0.0004, 0.8334, 0.0567], ["Ga", 0.9997, 0.334, 0.0539], ["N", 0.0, 0.5, 0.069], ["N", 0.1667, 0.8333, 0.069], ["N", 0.0, 0.0, 0.069], ["N", 0.1667, 0.3333, 0.069], ["N", 0.3333, 0.6667, 0.069], ["N", 0.3333, 0.1667, 0.069], ["N", 0.5, 0.5, 0.069], ["N", 0.6667, 0.8333, 0.069], ["N", 0.5, 0.0, 0.069], ["N", 0.6667, 0.3333, 0.069], ["N", 0.8333, 0.6667, 0.069], ["N", 0.8333, 0.1667, 0.069], ["Ga", 0.0, 0.5, 0.1107], ["Ga", 0.1667, 0.8333, 0.1107], ["Ga", 0.0, 0.0, 0.1107], ["Ga", 0.1667, 0.3333, 0.1107], ["Ga", 0.3333, 0.6667, 0.1107], ["Ga", 0.3333, 0.1667, 0.1107], ["Ga", 0.5, 0.5, 0.1107], ["Ga", 0.6667, 0.8333, 0.1107], ["Ga", 0.5, 0.0, 0.1107], ["Ga", 0.6667, 0.3333, 0.1107], ["Ga", 0.8333, 0.6667, 0.1107], ["Ga", 0.8333, 0.1667, 0.1107], ["N", 0.1667, 0.6667, 0.1244], ["N", 0.3333, 1.0, 0.1244], ["N", 0.1667, 0.1667, 0.1244], ["N", 0.3333, 0.5, 0.1244], ["N", 0.5, 0.8333, 0.1244], ["N", 0.5, 0.3333, 0.1244], ["N", 0.6667, 0.6667, 0.1244], ["N", 0.8333, 1.0, 0.1244], ["N", 0.6667, 0.1667, 0.1244], ["N", 0.8333, 0.5, 0.1244], ["N", 0.0, 0.8333, 0.1244], ["N", 1.0, 0.3333, 0.1244], ["Ga", 0.1667, 0.6667, 0.1661], ["Ga", 0.3333, 1.0, 0.1661], ["Ga", 0.1667, 0.1667, 0.1661], ["Ga", 0.3333, 0.5, 0.1661], ["Ga", 0.5, 0.8333, 0.1661], ["Ga", 0.5, 0.3333, 0.1661], ["Ga", 0.6667, 0.6667, 0.1661], ["Ga", 0.8333, 1.0, 0.1661], ["Ga", 0.6667, 0.1667, 0.1661], ["Ga", 0.8333, 0.5, 0.1661], ["Ga", 0.0, 0.8333, 0.1661], ["Ga", 1.0, 0.3333, 0.1661], ["N", 0.0, 0.5, 0.1797], ["N", 0.1667, 0.8333, 0.1797], ["N", 0.0, 0.0, 0.1797], ["N", 0.1667, 0.3333, 0.1797], ["N", 0.3333, 0.6667, 0.1797], ["N", 0.3333, 0.1667, 0.1797], ["N", 0.5, 0.5, 0.1797], ["N", 0.6667, 0.8333, 0.1797], ["N", 0.5, 0.0, 0.1797], ["N", 0.6667, 0.3333, 0.1797], ["N", 0.8333, 0.6667, 0.1797], ["N", 0.8333, 0.1667, 0.1797], ["Ga", 0.0, 0.5, 0.2214], ["Ga", 0.1667, 0.8333, 0.2214], ["Ga", 0.0, 0.0, 0.2214], ["Ga", 0.1667, 0.3333, 0.2214], ["Ga", 0.3333, 0.6667, 0.2214], ["Ga", 0.3333, 0.1667, 0.2214], ["Ga", 0.5, 0.5, 0.2214], ["Ga", 0.6667, 0.8333, 0.2214], ["Ga", 0.5, 0.0, 0.2214], ["Ga", 0.6667, 0.3333, 0.2214], ["Ga", 0.8333, 0.6667, 0.2214], ["Ga", 0.8333, 0.1667, 0.2214], ["N", 0.1667, 0.6667, 0.2351], ["N", 0.3333, 1.0, 0.2351], ["N", 0.1667, 0.1667, 0.2351], ["N", 0.3333, 0.5, 0.2351], ["N", 0.5, 0.8333, 0.2351], ["N", 0.5, 0.3333, 0.2351], ["N", 0.6667, 0.6667, 0.2351], ["N", 0.8333, 1.0, 0.2351], ["N", 0.6667, 0.1667, 0.2351], ["N", 0.8333, 0.5, 0.2351], ["N", 0.0, 0.8333, 0.2351], ["N", 1.0, 0.3333, 0.2351], ["H", 0.3333, 1.0, 0.2568], ["H", 0.1667, 0.1667, 0.2568], ["H", 0.3333, 0.5, 0.2568], ["H", 0.5, 0.8333, 0.2568], ["H", 0.6667, 0.6667, 0.2568], ["H", 0.6667, 0.1667, 0.2568], ["H", 0.8333, 0.5, 0.2568], ["H", 0.0, 0.8333, 0.2568], ["H", 1.0, 0.3333, 0.2568], ["O", 0.6652, 0.988, 0.8108], ["Y", 0.339, 0.3621, 0.6938], ["O", 0.534, 0.097, 0.8908], ["O", 0.0799, 0.0629, 0.8351], ["Si", 0.021, 0.8634, 0.6486], ["Si", 0.2806, 0.6669, 0.7949], ["Y", 0.7584, 0.6959, 0.8725], ["O", 0.914, 0.6489, 0.8802], ["Si", 0.5148, 0.9141, 0.8286], ["O", 0.607, 0.1386, 0.678], ["N", 0.0175, 0.0959, 0.6953], ["Si", 0.2335, 0.1981, 0.8286], ["O", 0.9928, 0.8419, 0.9194], ["Y", 0.5347, 0.2557, 0.8663], ["O", 0.6742, 0.3673, 0.6342], ["O", 0.574, 0.9064, 0.8615], ["Y", 0.8528, 0.6118, 0.6919], ["Si", 0.637, 0.2807, 0.6959], ["Si", 0.8206, 0.7559, 0.8028], ["Y", 0.8653, 0.0352, 0.8432], ["O", 0.5497, 0.5232, 0.8739], ["N", 0.1283, 0.126, 0.9108], ["O", 0.8024, 0.3782, 0.972], ["N", 0.8549, 0.3286, 0.9162], ["N", 0.3326, 0.3834, 0.739], ["O", 0.1524, 0.5086, 0.8103], ["O", 0.0717, 0.2707, 0.6453], ["O", 0.1364, 0.8041, 0.9611], ["Y", 0.3607, 0.9907, 0.6666], ["Si", 0.4585, 0.1461, 0.8058], ["O", 0.8054, 0.3308, 0.7614], ["O", 0.7911, 0.8139, 0.8318], ["O", 0.1728, 0.8871, 0.6363], ["O", 0.5573, 0.1503, 0.7787], ["N", 0.799, 0.053, 0.6725], ["N", 0.3351, 0.2814, 0.8561], ["O", 0.5776, 0.2133, 0.7271], ["Si", 0.3901, 0.403, 0.8821], ["N", 0.1323, 0.2834, 0.9578], ["O", 0.6705, 0.8653, 0.9629], ["N", 0.2969, 0.1285, 0.802], ["O", 0.8037, 0.388, 0.6981], ["O", 0.1315, 0.9064, 0.8766], ["O", 0.049, 0.309, 0.7663], ["Si", 0.7301, 0.7571, 0.7425], ["O", 0.5645, 0.6473, 0.7432], ["Y", 0.7909, 0.1376, 0.7764], ["Si", 0.1103, 0.0117, 0.7043], ["Si", 0.1088, 0.4413, 0.6519], ["N", 0.2656, 0.5765, 0.6382], ["O", 0.0592, 0.9971, 0.9645], ["N", 0.1612, 0.6827, 0.909], ["O", 0.7738, 0.8164, 0.7757], ["O", 0.5208, 0.4562, 0.9598], ["Y", 0.233, 0.5838, 0.8586], ["O", 0.4453, 0.6146, 0.6813], ["O", 0.6106, 0.7683, 0.637], ["O", 0.3316, 0.6077, 0.768], ["Y", 0.0907, 0.3972, 0.9211], ["Si", 0.0046, 0.8335, 0.9525], ["O", 0.9339, 0.229, 0.8145], ["O", 0.4006, 0.194, 0.6364], ["O", 0.7613, 0.8907, 0.723], ["O", 0.9881, 0.4656, 0.6385], ["Si", 0.0814, 0.7325, 0.8839], ["O", 0.1967, 0.2981, 0.8073], ["O", 0.1445, 0.7145, 0.8533], ["Si", 0.0807, 0.3439, 0.8001], ["Y", 0.1985, 0.1897, 0.763], ["Si", 0.4211, 0.5296, 0.7589], ["Si", 0.1577, 0.1571, 0.9449], ["O", 0.7006, 0.6639, 0.679], ["N", 0.1625, 0.4772, 0.6869], ["O", 0.5555, 0.3182, 0.8164], ["O", 0.7547, 0.3582, 0.863], ["O", 0.5002, 0.9809, 0.9615], ["N", 0.541, 0.348, 0.6839], ["Y", 0.0522, 0.7705, 0.7541], ["Si", 0.644, 0.2846, 0.757], ["O", 0.9818, 0.7968, 0.7987], ["O", 0.3309, 0.7879, 0.6797], ["O", 0.8622, 0.7146, 0.9651], ["N", 0.9944, 0.9962, 0.6386], ["O", 0.3199, 0.7053, 0.9592], ["Y", 0.1796, 0.8934, 0.8258], ["Si", 0.632, 0.9736, 0.9489], ["O", 0.7589, 0.1402, 0.9583], ["O", 0.2625, 0.1038, 0.6891], ["O", 0.3248, 0.1888, 0.9577], ["O", 0.6405, 0.9575, 0.9151], ["Si", 0.3081, 0.6345, 0.6734], ["N", 0.3903, 0.7436, 0.8224], ["Si", 0.6264, 0.0272, 0.886], ["O", 0.2921, 0.4678, 0.8915], ["Si", 0.0454, 0.9711, 0.8955], ["O", 0.0335, 0.8582, 0.6839], ["O", 0.7291, 0.5859, 0.8075], ["O", 0.7964, 0.1928, 0.6316], ["Si", 0.8549, 0.3198, 0.8802], ["O", 0.0226, 0.3942, 0.873], ["O", 0.0178, 0.6124, 0.724], ["Si", 0.9712, 0.1078, 0.66], ["Si", 0.5327, 0.3502, 0.648], ["O", 0.4356, 0.3263, 0.9088], ["O", 0.615, 0.409, 0.7645], ["O", 0.8949, 0.9291, 0.8811], ["Si", 0.4753, 0.3168, 0.9417], ["O", 0.2034, 0.7537, 0.7854], ["N", 0.1151, 0.9875, 0.7392], ["O", 0.535, 0.9914, 0.6367], ["O", 0.0633, 0.5315, 0.9579], ["Si", 0.6857, 0.0897, 0.6542], ["Si", 0.8455, 0.0415, 0.7073], ["Si", 0.7493, 0.2829, 0.9436], ["O", 0.9034, 0.7071, 0.6383], ["Si", 0.1782, 0.6863, 0.9446], ["O", 0.787, 0.1426, 0.8739], ["Si", 0.5886, 0.453, 0.7959], ["Si", 0.5758, 0.6406, 0.6586], ["N", 0.4447, 0.0265, 0.8295], ["Y", 0.9891, 0.4086, 0.7245], ["O", 0.4687, 0.4926, 0.7904], ["O", 0.8416, 0.1505, 0.7294], ["O", 0.5899, 0.2643, 0.9415], ["O", 0.8286, 0.6932, 0.7344], ["N", 0.5013, 0.4829, 0.6392]]}, "definitions": "The barrier for holes is the channel's valence edge less the insulator's, and that for electrons is the insulator's conduction edge less the channel's. By our own rule, the glass's valence edge passes over one filled level for every 20 anions, which in oxides usually puts it 0.2 to 0.7 eV under the highest, and with nitrogen can put it further. Its conduction edge passes over up to as many empty levels that are spread over fewer than ten atoms.", "run_times": ["r²SCAN and HSE06 on the channel's crystal (4 atoms): 11 s on 16 vCPUs (Intel Xeon).", "melt, quench and vibrations of the glass with PET-MAD, 6 runs (115 atoms): 2,150 to 2,981 s each on 4 vCPUs (AMD EPYC).", "r²SCAN relaxation of the glass in the DFT code, 6 runs (115 atoms): 141 to 360 s each on 16 vCPUs (AMD EPYC, Intel Xeon).", "levels of the glass in the DFT code, once with HSE06 and twice with dielectric-dependent PBE0, 6 runs (115 atoms): 164 to 288 s each on 16 vCPUs (AMD EPYC, Intel Xeon).", "melt and quench of the insulator on the channel with PET-MAD, 10 runs (294 atoms): 1,174 to 3,947 s each on 16 vCPUs (AMD EPYC, Intel Xeon).", "r²SCAN relaxation of the stack in the DFT code, 10 runs (384 atoms): 326 to 745 s each on 16 vCPUs (AMD EPYC, Intel Xeon)."]}